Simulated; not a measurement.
{"formula": "CsLiBeCl4", "space_group": "P2_1/m", "property": "band gap", "method": {"name": "HSE06, without phonons or spin–orbit coupling, but for the values that name the coupling", "program": "dft"}, "notes": ["Coordinates of k are in the reciprocal axes of the conventional cell."], "values": {"band_gap_eV": 6.83, "gap_type": "direct", "valence_top_at": "Γ", "conduction_bottom_at": "Γ", "least_direct_gap_eV": 6.83, "band_gap_with_spin_orbit_eV": 6.83}, "structure": {"cell": {"a": 5.661, "b": 6.898, "c": 9.062, "beta": 106.63}, "sites": [["Cs", "2e", 0.2375, 0.25, 0.382], ["Li", "2e", 0.6246, 0.25, 0.9971], ["Be", "2e", 0.1302, 0.25, 0.7959], ["Cl", "2e", 0.0371, 0.25, 0.992], ["Cl", "2e", 0.842, 0.25, 0.6076], ["Cl", "4f", 0.355, 0.014, 0.7967]], "relaxed_in": "r²SCAN+rVV10", "starting_structure": "a calculated one from the Alexandria database"}, "ground_state": {"method": "r²SCAN+rVV10", "program": "dft", "energy_above_hull_meV_per_atom": 18, "band_gap_eV": 6.15, "magnetic_order": "none"}, "notes_on_the_results": {"notes": ["The valence bands are as high at the zone-boundary point k = (0, 0, 0.5), to within 0.01 eV.", "Spin–orbit coupling doesn't change the gap in r²SCAN on this structure, and so is taken not to change HSE06's."], "on_the_method": {"known_error": "In our tests on 19 halides to which it gave over 6 eV, HSE06 was 2 eV narrower than the measured gap on average."}}, "run_times": {"this_property": ["HSE06 single point with band energies (14 atoms, 16 k-points, bands at 2 k-points): 12 s on 16 vCPUs (Intel Xeon).", "r²SCAN single point (14 atoms, 36 k-points): 12 s on 4 vCPUs (Intel Xeon).", "r²SCAN single point (14 atoms, 126 k-points): 9 s on 16 vCPUs (Intel Xeon).", "r²SCAN single point with band energies (14 atoms, 36 k-points, bands at 93 k-points): 16 s on 16 vCPUs (Intel Xeon).", "r²SCAN single point with band energies (14 atoms, 36 k-points, bands at 21 k-points): 19 s on 4 vCPUs (Intel Xeon).", "r²SCAN+SOC single point with band energies (14 atoms, 36 k-points, with a search for the band edges over many further k-points): 17 s on 16 vCPUs (Intel Xeon).", "Together these used 16 vCPU-minutes.", "Of these, the runs added for a study of the band edges with spin–orbit coupling (methods run: r²SCAN, r²SCAN+SOC) used 13 vCPU-minutes.", "A calculation may also rest on runs that weren't added for it."]}}